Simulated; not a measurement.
{"material": "amorphous La₂Sr₂O₅ on 4H-SiC", "family": "amorphous insulators on GaN and silicon carbide", "design": {"channel": "4H-SiC", "host": "La", "guest": "Sr", "share": 0.5, "nitrogen": 0}, "what": "one periodic stack of amorphous La₂Sr₂O₅ and 4H-SiC(0001), with two interfaces", "formula": "La20Sr20C120H24O62Si120", "method": "Quenched from the melt with the learned potential PET-MAD, and partly relaxed in r²SCAN with the channel's inner planes held. The barriers use this stack's line-up, HSE06 edges for the channel, and dielectric-dependent PBE0 edges for the vibrating glass. The channel is two mirrored halves, whose backs are capped with hydrogen and face each other across a gap.", "check_against_measurements": {"summary": "Barriers for holes were compared with 18 photoemission values from three groups, mostly of simple oxides on GaN. A change of insulator within one group's values was 0.63 eV off, against 1.03 eV for predicting no change, but among the metal oxides alone it was hardly better than predicting no change. Barriers for electrons failed the same check (1.6 eV off, no better than no change), and oxynitrides, the interface's own dipole and the other properties are unchecked.", "properties": {"barrier for holes": {"bar": "missed, with an error in a change of 0.63 eV, where 0.5 was allowed and predicting no change gives 1.03", "least_change_taken_as_resolved": "0.65 eV"}}, "failed": {"barrier for electrons": "an error in a change of 1.63 eV, against a bar of 0.50 and 1.60 for predicting no change"}}, "known_limit": "Against 12 measured cases on GaN and SiC, ten of this method's conduction edges were within about 0.8 eV, as often high as low. MgO's was about 3 eV too low, and that of an oxide of Al and Ti 1.5 eV too high. So a change in the barrier for electrons between insulators was no better than predicting none.", "caveats": ["By our own rule, a cell is partly crystallised if its cations' strongest Bragg peak is over half a perfect crystal's. Glassy ones have 0.15 to 0.4 of it, and some lie between.", "The hybrid's gaps of these glasses can miss those of real films by about 2 eV either way. Silica's is 9.9 eV against a measured 8.9 (Afanas'ev and Stesmans, 2000), and MgO's barriers on GaN are 2.3 eV for holes and 0.1 for electrons, against a measured 1.2 and 2.8 (Supardan and colleagues, 2019)."], "quench_ps": 13.8, "partly_crystallised": false, "strongest_bragg_peak_of_the_cations": 0.421, "barriers_ev": {"electrons": -0.535, "holes": 1.94}, "r2scan_gap_at_one_k_point_ev": 1.659, "largest_force_left_ev_angstrom": 0.241, "structure_from_learned_potential": {"lattice_angstrom": [[9.228, 5.328, 0.0], [-9.228, 5.328, 0.0], [0.0, 0.0, 48.722]], "sites_fractional": [["Si", 0.0055, 0.5016, 0.5633], ["Si", 0.1635, 0.8308, 0.5639], ["Si", 0.9976, 0.9956, 0.5632], ["Si", 0.1689, 0.3378, 0.5632], ["Si", 0.3324, 0.6675, 0.5604], ["Si", 0.334, 0.171, 0.5649], ["Si", 0.4988, 0.5074, 0.5638], ["Si", 0.6708, 0.8357, 0.5509], ["Si", 0.5028, 0.002, 0.5634], ["Si", 0.6667, 0.3325, 0.565], ["Si", 0.8337, 0.6623, 0.5632], ["Si", 0.8326, 0.1667, 0.5643], ["C", 0.1669, 0.6683, 0.549], ["C", 0.3338, 0.0012, 0.5513], ["C", 0.1653, 0.1664, 0.551], ["C", 0.3335, 0.5013, 0.5489], ["C", 0.502, 0.8355, 0.5485], ["C", 0.5018, 0.3384, 0.5515], ["C", 0.6685, 0.6665, 0.549], ["C", 0.8369, 0.0045, 0.5489], ["C", 0.6676, 0.1678, 0.5504], ["C", 0.8344, 0.4968, 0.5504], ["C", 0.9984, 0.8314, 0.5498], ["C", 0.9996, 0.3322, 0.5504], ["Si", 0.1657, 0.6666, 0.5107], ["Si", 0.3333, 0.0008, 0.5118], ["Si", 0.1669, 0.1665, 0.5116], ["Si", 0.3327, 0.4991, 0.5106], ["Si", 0.4991, 0.834, 0.5094], ["Si", 0.5001, 0.3339, 0.5119], ["Si", 0.6668, 0.6649, 0.5098], ["Si", 0.8355, 0.0025, 0.5097], ["Si", 0.667, 0.1679, 0.5114], ["Si", 0.8337, 0.4989, 0.5115], ["Si", 0.0004, 0.833, 0.5112], ["Si", 0.9996, 0.3333, 0.5114], ["C", 0.1667, 0.5, 0.498], ["C", 0.3333, 0.8333, 0.498], ["C", 0.1667, 1.0, 0.498], ["C", 0.3333, 0.3333, 0.498], ["C", 0.5, 0.6667, 0.498], ["C", 0.5, 0.1667, 0.498], ["C", 0.6667, 0.5, 0.498], ["C", 0.8333, 0.8333, 0.498], ["C", 0.6667, 1.0, 0.498], ["C", 0.8333, 0.3333, 0.498], ["C", 0.0, 0.6667, 0.498], ["C", 0.0, 0.1667, 0.498], ["Si", 0.1667, 0.5, 0.4591], ["Si", 0.3333, 0.8333, 0.4591], ["Si", 0.1667, 1.0, 0.4591], ["Si", 0.3333, 0.3333, 0.4591], ["Si", 0.5, 0.6667, 0.4591], ["Si", 0.5, 0.1667, 0.4591], ["Si", 0.6667, 0.5, 0.4591], ["Si", 0.8333, 0.8333, 0.4591], ["Si", 0.6667, 1.0, 0.4591], ["Si", 0.8333, 0.3333, 0.4591], ["Si", 0.0, 0.6667, 0.4591], ["Si", 0.0, 0.1667, 0.4591], ["C", 0.1667, 0.6667, 0.4462], ["C", 0.3333, 0.0, 0.4462], ["C", 0.1667, 0.1667, 0.4462], ["C", 0.3333, 0.5, 0.4462], ["C", 0.5, 0.8333, 0.4462], ["C", 0.5, 0.3333, 0.4462], ["C", 0.6667, 0.6667, 0.4462], ["C", 0.8333, 0.0, 0.4462], ["C", 0.6667, 0.1667, 0.4462], ["C", 0.8333, 0.5, 0.4462], ["C", 0.0, 0.8333, 0.4462], ["C", 0.0, 0.3333, 0.4462], ["Si", 0.1667, 0.6667, 0.4074], ["Si", 0.3333, 0.0, 0.4074], ["Si", 0.1667, 0.1667, 0.4074], ["Si", 0.3333, 0.5, 0.4074], ["Si", 0.5, 0.8333, 0.4074], ["Si", 0.5, 0.3333, 0.4074], ["Si", 0.6667, 0.6667, 0.4074], ["Si", 0.8333, 0.0, 0.4074], ["Si", 0.6667, 0.1667, 0.4074], ["Si", 0.8333, 0.5, 0.4074], ["Si", 0.0, 0.8333, 0.4074], ["Si", 0.0, 0.3333, 0.4074], ["C", 1.0, 0.5, 0.3946], ["C", 0.1667, 0.8333, 0.3946], ["C", 0.0, 0.0, 0.3946], ["C", 0.1667, 0.3333, 0.3946], ["C", 0.3333, 0.6667, 0.3946], ["C", 0.3333, 0.1667, 0.3946], ["C", 0.5, 0.5, 0.3946], ["C", 0.6667, 0.8333, 0.3946], ["C", 0.5, 1.0, 0.3946], ["C", 0.6667, 0.3333, 0.3946], ["C", 0.8333, 0.6667, 0.3946], ["C", 0.8333, 0.1667, 0.3946], ["Si", 1.0, 0.5, 0.3557], ["Si", 0.1667, 0.8333, 0.3557], ["Si", 0.0, 0.0, 0.3557], ["Si", 0.1667, 0.3333, 0.3557], ["Si", 0.3333, 0.6667, 0.3557], ["Si", 0.3333, 0.1667, 0.3557], ["Si", 0.5, 0.5, 0.3557], ["Si", 0.6667, 0.8333, 0.3557], ["Si", 0.5, 1.0, 0.3557], ["Si", 0.6667, 0.3333, 0.3557], ["Si", 0.8333, 0.6667, 0.3557], ["Si", 0.8333, 0.1667, 0.3557], ["C", 0.1667, 0.6667, 0.3428], ["C", 0.3333, 0.0, 0.3428], ["C", 0.1667, 0.1667, 0.3428], ["C", 0.3333, 0.5, 0.3428], ["C", 0.5, 0.8333, 0.3428], ["C", 0.5, 0.3333, 0.3428], ["C", 0.6667, 0.6667, 0.3428], ["C", 0.8333, 0.0, 0.3428], ["C", 0.6667, 0.1667, 0.3428], ["C", 0.8333, 0.5, 0.3428], ["C", 0.0, 0.8333, 0.3428], ["C", 0.0, 0.3333, 0.3428], ["H", 0.1667, 0.6667, 0.3208], ["H", 0.3333, 0.0, 0.3208], ["H", 0.1667, 0.1667, 0.3208], ["H", 0.3333, 0.5, 0.3208], ["H", 0.5, 0.8333, 0.3208], ["H", 0.5, 0.3333, 0.3208], ["H", 0.6667, 0.6667, 0.3208], ["H", 0.8333, 0.0, 0.3208], ["H", 0.6667, 0.1667, 0.3208], ["H", 0.8333, 0.5, 0.3208], ["H", 0.0, 0.8333, 0.3208], ["H", 0.0, 0.3333, 0.3208], ["Si", 0.9967, 0.4998, 0.0002], ["Si", 0.1666, 0.8275, 0.9995], ["Si", 0.0025, 0.9996, 0.9995], ["Si", 0.1659, 0.334, 0.9982], ["Si", 0.3364, 0.6674, 0.9989], ["Si", 0.3335, 0.1667, 0.9995], ["Si", 0.5008, 0.5, 0.9996], ["Si", 0.6765, 0.8346, 0.9991], ["Si", 0.5008, 0.0014, 0.9976], ["Si", 0.6644, 0.337, 0.9989], ["Si", 0.8353, 0.6672, 0.0115], ["Si", 0.832, 0.1666, 0.9991], ["C", 0.1674, 0.6641, 0.0129], ["C", 0.3326, 0.9978, 0.0119], ["C", 0.1672, 0.1679, 0.0122], ["C", 0.334, 0.4998, 0.012], ["C", 0.5053, 0.8354, 0.0112], ["C", 0.4989, 0.3337, 0.0129], ["C", 0.6664, 0.6655, 0.0139], ["C", 0.837, 0.0018, 0.0127], ["C", 0.6655, 0.1688, 0.0117], ["C", 0.8319, 0.4981, 0.0144], ["C", 0.0037, 0.8345, 0.0136], ["C", 0.9996, 0.3337, 0.0121], ["Si", 0.1676, 0.6662, 0.0515], ["Si", 0.3338, 0.9996, 0.051], ["Si", 0.1668, 0.1677, 0.0512], ["Si", 0.3328, 0.4994, 0.0511], ["Si", 0.5011, 0.8345, 0.0508], ["Si", 0.4991, 0.3327, 0.0515], ["Si", 0.665, 0.6664, 0.0529], ["Si", 0.8339, 0.0011, 0.0514], ["Si", 0.6657, 0.1665, 0.0509], ["Si", 0.8328, 0.498, 0.0531], ["Si", 0.0021, 0.8351, 0.0529], ["Si", 0.0005, 0.3332, 0.0512], ["C", 0.1667, 0.5, 0.0645], ["C", 0.3333, 0.8333, 0.0645], ["C", 0.1667, 1.0, 0.0645], ["C", 0.3333, 0.3333, 0.0645], ["C", 0.5, 0.6667, 0.0645], ["C", 0.5, 0.1667, 0.0645], ["C", 0.6667, 0.5, 0.0645], ["C", 0.8333, 0.8333, 0.0645], ["C", 0.6667, 1.0, 0.0645], ["C", 0.8333, 0.3333, 0.0645], ["C", 0.0, 0.6667, 0.0645], ["C", 0.0, 0.1667, 0.0645], ["Si", 0.1667, 0.5, 0.1034], ["Si", 0.3333, 0.8333, 0.1034], ["Si", 0.1667, 1.0, 0.1034], ["Si", 0.3333, 0.3333, 0.1034], ["Si", 0.5, 0.6667, 0.1034], ["Si", 0.5, 0.1667, 0.1034], ["Si", 0.6667, 0.5, 0.1034], ["Si", 0.8333, 0.8333, 0.1034], ["Si", 0.6667, 1.0, 0.1034], ["Si", 0.8333, 0.3333, 0.1034], ["Si", 0.0, 0.6667, 0.1034], ["Si", 0.0, 0.1667, 0.1034], ["C", 0.1667, 0.6667, 0.1163], ["C", 0.3333, 0.0, 0.1163], ["C", 0.1667, 0.1667, 0.1163], ["C", 0.3333, 0.5, 0.1163], ["C", 0.5, 0.8333, 0.1163], ["C", 0.5, 0.3333, 0.1163], ["C", 0.6667, 0.6667, 0.1163], ["C", 0.8333, 0.0, 0.1163], ["C", 0.6667, 0.1667, 0.1163], ["C", 0.8333, 0.5, 0.1163], ["C", 0.0, 0.8333, 0.1163], ["C", 0.0, 0.3333, 0.1163], ["Si", 0.1667, 0.6667, 0.155], ["Si", 0.3333, 0.0, 0.155], ["Si", 0.1667, 0.1667, 0.155], ["Si", 0.3333, 0.5, 0.155], ["Si", 0.5, 0.8333, 0.155], ["Si", 0.5, 0.3333, 0.155], ["Si", 0.6667, 0.6667, 0.155], ["Si", 0.8333, 0.0, 0.155], ["Si", 0.6667, 0.1667, 0.155], ["Si", 0.8333, 0.5, 0.155], ["Si", 0.0, 0.8333, 0.155], ["Si", 0.0, 0.3333, 0.155], ["C", 1.0, 0.5, 0.1678], ["C", 0.1667, 0.8333, 0.1678], ["C", 0.0, 0.0, 0.1678], ["C", 0.1667, 0.3333, 0.1678], ["C", 0.3333, 0.6667, 0.1678], ["C", 0.3333, 0.1667, 0.1678], ["C", 0.5, 0.5, 0.1678], ["C", 0.6667, 0.8333, 0.1678], ["C", 0.5, 1.0, 0.1678], ["C", 0.6667, 0.3333, 0.1678], ["C", 0.8333, 0.6667, 0.1678], ["C", 0.8333, 0.1667, 0.1678], ["Si", 1.0, 0.5, 0.2067], ["Si", 0.1667, 0.8333, 0.2067], ["Si", 0.0, 0.0, 0.2067], ["Si", 0.1667, 0.3333, 0.2067], ["Si", 0.3333, 0.6667, 0.2067], ["Si", 0.3333, 0.1667, 0.2067], ["Si", 0.5, 0.5, 0.2067], ["Si", 0.6667, 0.8333, 0.2067], ["Si", 0.5, 1.0, 0.2067], ["Si", 0.6667, 0.3333, 0.2067], ["Si", 0.8333, 0.6667, 0.2067], ["Si", 0.8333, 0.1667, 0.2067], ["C", 0.1667, 0.6667, 0.2197], ["C", 0.3333, 0.0, 0.2197], ["C", 0.1667, 0.1667, 0.2197], ["C", 0.3333, 0.5, 0.2197], ["C", 0.5, 0.8333, 0.2197], ["C", 0.5, 0.3333, 0.2197], ["C", 0.6667, 0.6667, 0.2197], ["C", 0.8333, 0.0, 0.2197], ["C", 0.6667, 0.1667, 0.2197], ["C", 0.8333, 0.5, 0.2197], ["C", 0.0, 0.8333, 0.2197], ["C", 0.0, 0.3333, 0.2197], ["H", 0.1667, 0.6667, 0.2416], ["H", 0.3333, 0.0, 0.2416], ["H", 0.1667, 0.1667, 0.2416], ["H", 0.3333, 0.5, 0.2416], ["H", 0.5, 0.8333, 0.2416], ["H", 0.5, 0.3333, 0.2416], ["H", 0.6667, 0.6667, 0.2416], ["H", 0.8333, 0.0, 0.2416], ["H", 0.6667, 0.1667, 0.2416], ["H", 0.8333, 0.5, 0.2416], ["H", 0.0, 0.8333, 0.2416], ["H", 0.0, 0.3333, 0.2416], ["O", 0.6474, 0.383, 0.847], ["O", 0.1564, 0.7518, 0.9049], ["La", 0.8454, 0.2688, 0.8077], ["La", 0.0841, 0.914, 0.7472], ["O", 0.6166, 0.5672, 0.793], ["La", 0.25, 0.1823, 0.6871], ["O", 0.517, 0.5127, 0.9662], ["O", 0.343, 0.5399, 0.903], ["O", 0.2463, 0.4984, 0.726], ["O", 0.1855, 0.5676, 0.8473], ["O", 0.2648, 0.8819, 0.775], ["Sr", 0.8364, 0.6501, 0.6983], ["O", 0.6492, 0.4623, 0.7251], ["O", 0.0253, 0.5089, 0.5967], ["Sr", 0.6534, 0.1072, 0.6361], ["O", 0.972, 0.5032, 0.9675], ["O", 0.8295, 0.1492, 0.5976], ["O", 0.665, 0.3232, 0.599], ["O", 0.7596, 0.5763, 0.6522], ["O", 0.3475, 0.3504, 0.8468], ["Sr", 0.3832, 0.5682, 0.815], ["La", 0.1391, 0.5588, 0.9353], ["O", 0.3368, 0.6681, 0.9655], ["La", 0.0459, 0.3915, 0.6913], ["La", 0.1514, 0.3641, 0.8712], ["O", 0.8554, 0.2982, 0.7209], ["O", 0.9245, 0.9673, 0.8497], ["O", 0.0582, 0.4794, 0.7805], ["La", 0.5177, 0.3358, 0.8031], ["O", 0.7641, 0.9786, 0.9085], ["La", 0.3627, 0.3499, 0.9343], ["O", 0.994, 0.3565, 0.9075], ["O", 0.5048, 0.5422, 0.5965], ["O", 0.8268, 0.1615, 0.9658], ["O", 0.1486, 0.8208, 0.597], ["La", 0.0385, 0.1813, 0.627], ["Sr", 0.5871, 0.2155, 0.7133], ["O", 0.4858, 0.1585, 0.6637], ["O", 0.0108, 0.883, 0.7937], ["Sr", 0.8969, 0.4858, 0.8706], ["Sr", 0.3506, 0.7572, 0.8759], ["O", 0.5878, 0.7344, 0.8498], ["La", 0.4637, 0.1437, 0.8657], ["La", 0.242, 0.6794, 0.7521], ["O", 0.817, 0.6451, 0.5958], ["O", 0.515, 0.3172, 0.9041], ["La", 0.123, 0.3053, 0.7578], ["Sr", 0.5443, 0.8301, 0.9365], ["La", 0.0169, 0.8603, 0.8807], ["Sr", 0.8456, 0.4687, 0.7522], ["Sr", 0.5826, 0.7936, 0.6109], ["Sr", 0.683, 0.2121, 0.9336], ["Sr", 0.1394, 0.1055, 0.8207], ["Sr", 0.5731, 0.6253, 0.7457], ["La", 0.2383, 0.5733, 0.6315], ["O", 0.2314, 0.9682, 0.8499], ["Sr", 0.521, 0.9832, 0.7794], ["O", 0.0091, 0.9852, 0.9667], ["La", 0.7997, 0.7712, 0.816], ["O", 0.4884, 0.0023, 0.8996], ["O", 0.8973, 0.1323, 0.7804], ["O", 0.8925, 0.2644, 0.6535], ["O", 0.1534, 0.8116, 0.9663], ["O", 0.1784, 0.3559, 0.5966], ["O", 0.3367, 0.1811, 0.5982], ["O", 0.1629, 0.095, 0.9102], ["O", 0.5118, 0.9892, 0.5964], ["O", 0.3368, 0.1703, 0.966], ["La", 0.7339, 0.0032, 0.8635], ["O", 0.119, 0.0318, 0.6533], ["O", 0.074, 0.5897, 0.6608], ["O", 0.6726, 0.3649, 0.9663], ["O", 0.8241, 0.8156, 0.7323], ["O", 0.7007, 0.8194, 0.9668], ["O", 0.5955, 0.07, 0.8334], ["O", 0.4452, 0.8133, 0.6479], ["O", 0.4981, 0.0044, 0.9637], ["O", 0.9182, 0.2554, 0.8507], ["Sr", 0.3673, 0.8835, 0.6907], ["O", 0.8019, 0.6347, 0.9], ["La", 0.8619, 0.4631, 0.6305], ["Sr", 0.1395, 0.7636, 0.8168], ["O", 0.283, 0.0361, 0.7154], ["O", 0.3481, 0.6859, 0.5931], ["O", 0.0702, 0.1678, 0.7176], ["Sr", 0.7784, 0.6261, 0.9491], ["La", 0.2834, 0.9774, 0.9342], ["La", 0.9667, 0.115, 0.9347], ["O", 0.29, 0.2933, 0.7859], ["O", 0.0436, 0.6922, 0.7302], ["O", 0.921, 0.6896, 0.8435], ["O", 0.2192, 0.3652, 0.6587], ["La", 0.5818, 0.5261, 0.8742], ["O", 0.9727, 0.9822, 0.5963], ["Sr", 0.9651, 0.8077, 0.6283], ["O", 0.5426, 0.9618, 0.7264], ["Sr", 0.5091, 0.3839, 0.6284], ["Sr", 0.8011, 0.0335, 0.7297], ["Sr", 0.3237, 0.9931, 0.6252], ["O", 0.4452, 0.7235, 0.777], ["O", 0.6588, 0.2637, 0.7804], ["O", 0.1642, 0.3352, 0.9642]]}, "structure_after_r2scan": {"lattice_angstrom": [[9.228, 5.328, 0.0], [-9.228, 5.328, 0.0], [0.0, 0.0, 48.722]], "sites_fractional": [["Si", 0.9989, 0.4988, 0.5633], ["Si", 0.1638, 0.8294, 0.5641], ["Si", 0.9999, 0.0001, 0.5633], ["Si", 0.1701, 0.3366, 0.5632], ["Si", 0.332, 0.6642, 0.5614], ["Si", 0.3311, 0.1642, 0.5642], ["Si", 0.5002, 0.505, 0.5631], ["Si", 0.669, 0.8342, 0.5528], ["Si", 0.5024, 0.9986, 0.5632], ["Si", 0.6631, 0.3321, 0.5636], ["Si", 0.8359, 0.6676, 0.5624], ["Si", 0.8322, 0.1667, 0.5631], ["C", 0.1656, 0.6654, 0.5498], ["C", 0.3335, 0.9976, 0.5509], ["C", 0.1663, 0.1669, 0.5504], ["C", 0.334, 0.5004, 0.5489], ["C", 0.5, 0.8324, 0.5487], ["C", 0.4981, 0.3346, 0.5508], ["C", 0.6687, 0.6667, 0.5486], ["C", 0.8351, 0.0023, 0.5489], ["C", 0.6662, 0.1669, 0.5501], ["C", 0.8319, 0.4984, 0.5501], ["C", 0.001, 0.8347, 0.5498], ["C", 0.0003, 0.3327, 0.5503], ["Si", 0.1657, 0.6659, 0.5112], ["Si", 0.3332, 0.9999, 0.5117], ["Si", 0.167, 0.1666, 0.5115], ["Si", 0.3326, 0.4989, 0.5108], ["Si", 0.4991, 0.8331, 0.5096], ["Si", 0.4989, 0.3331, 0.5116], ["Si", 0.6669, 0.6656, 0.5097], ["Si", 0.8347, 0.0013, 0.5098], ["Si", 0.6665, 0.1675, 0.5113], ["Si", 0.8333, 0.4994, 0.5113], ["Si", 0.0012, 0.8338, 0.5112], ["Si", 0.9999, 0.3335, 0.5114], ["C", 0.1667, 0.5, 0.498], ["C", 0.3333, 0.8333, 0.498], ["C", 0.1667, 1.0, 0.498], ["C", 0.3333, 0.3333, 0.498], ["C", 0.5, 0.6667, 0.498], ["C", 0.5, 0.1667, 0.498], ["C", 0.6667, 0.5, 0.498], ["C", 0.8333, 0.8333, 0.498], ["C", 0.6667, 1.0, 0.498], ["C", 0.8333, 0.3333, 0.498], ["C", 0.0, 0.6667, 0.498], ["C", 0.0, 0.1667, 0.498], ["Si", 0.1667, 0.5, 0.4591], ["Si", 0.3333, 0.8333, 0.4591], ["Si", 0.1667, 1.0, 0.4591], ["Si", 0.3333, 0.3333, 0.4591], ["Si", 0.5, 0.6667, 0.4591], ["Si", 0.5, 0.1667, 0.4591], ["Si", 0.6667, 0.5, 0.4591], ["Si", 0.8333, 0.8333, 0.4591], ["Si", 0.6667, 1.0, 0.4591], ["Si", 0.8333, 0.3333, 0.4591], ["Si", 0.0, 0.6667, 0.4591], ["Si", 0.0, 0.1667, 0.4591], ["C", 0.1667, 0.6667, 0.4462], ["C", 0.3333, 0.0, 0.4462], ["C", 0.1667, 0.1667, 0.4462], ["C", 0.3333, 0.5, 0.4462], ["C", 0.5, 0.8333, 0.4462], ["C", 0.5, 0.3333, 0.4462], ["C", 0.6667, 0.6667, 0.4462], ["C", 0.8333, 0.0, 0.4462], ["C", 0.6667, 0.1667, 0.4462], ["C", 0.8333, 0.5, 0.4462], ["C", 0.0, 0.8333, 0.4462], ["C", 0.0, 0.3333, 0.4462], ["Si", 0.1667, 0.6667, 0.4074], ["Si", 0.3333, 0.0, 0.4074], ["Si", 0.1667, 0.1667, 0.4074], ["Si", 0.3333, 0.5, 0.4074], ["Si", 0.5, 0.8333, 0.4074], ["Si", 0.5, 0.3333, 0.4074], ["Si", 0.6667, 0.6667, 0.4074], ["Si", 0.8333, 0.0, 0.4074], ["Si", 0.6667, 0.1667, 0.4074], ["Si", 0.8333, 0.5, 0.4074], ["Si", 0.0, 0.8333, 0.4074], ["Si", 0.0, 0.3333, 0.4074], ["C", 1.0, 0.5, 0.3946], ["C", 0.1667, 0.8333, 0.3946], ["C", 0.0, 0.0, 0.3946], ["C", 0.1667, 0.3333, 0.3946], ["C", 0.3333, 0.6667, 0.3946], ["C", 0.3333, 0.1667, 0.3946], ["C", 0.5, 0.5, 0.3946], ["C", 0.6667, 0.8333, 0.3946], ["C", 0.5, 1.0, 0.3946], ["C", 0.6667, 0.3333, 0.3946], ["C", 0.8333, 0.6667, 0.3946], ["C", 0.8333, 0.1667, 0.3946], ["Si", 1.0, 0.5, 0.3557], ["Si", 0.1667, 0.8333, 0.3557], ["Si", 0.0, 0.0, 0.3557], ["Si", 0.1667, 0.3333, 0.3557], ["Si", 0.3333, 0.6667, 0.3557], ["Si", 0.3333, 0.1667, 0.3557], ["Si", 0.5, 0.5, 0.3557], ["Si", 0.6667, 0.8333, 0.3557], ["Si", 0.5, 1.0, 0.3557], ["Si", 0.6667, 0.3333, 0.3557], ["Si", 0.8333, 0.6667, 0.3557], ["Si", 0.8333, 0.1667, 0.3557], ["C", 0.1667, 0.6667, 0.3428], ["C", 0.3333, 0.0, 0.3428], ["C", 0.1667, 0.1667, 0.3428], ["C", 0.3333, 0.5, 0.3428], ["C", 0.5, 0.8333, 0.3428], ["C", 0.5, 0.3333, 0.3428], ["C", 0.6667, 0.6667, 0.3428], ["C", 0.8333, 0.0, 0.3428], ["C", 0.6667, 0.1667, 0.3428], ["C", 0.8333, 0.5, 0.3428], ["C", 0.0, 0.8333, 0.3428], ["C", 0.0, 0.3333, 0.3428], ["H", 0.1667, 0.6667, 0.3208], ["H", 0.3333, 0.0, 0.3208], ["H", 0.1667, 0.1667, 0.3208], ["H", 0.3333, 0.5, 0.3208], ["H", 0.5, 0.8333, 0.3208], ["H", 0.5, 0.3333, 0.3208], ["H", 0.6667, 0.6667, 0.3208], ["H", 0.8333, 0.0, 0.3208], ["H", 0.6667, 0.1667, 0.3208], ["H", 0.8333, 0.5, 0.3208], ["H", 0.0, 0.8333, 0.3208], ["H", 0.0, 0.3333, 0.3208], ["Si", 0.996, 0.497, 0.0001], ["Si", 0.1636, 0.8238, 0.9996], ["Si", 0.0031, 0.9999, 0.9992], ["Si", 0.1641, 0.3324, 0.9992], ["Si", 0.3349, 0.6651, 0.9991], ["Si", 0.3336, 0.1697, 0.9994], ["Si", 0.4979, 0.4976, 0.9998], ["Si", 0.6753, 0.8331, 0.9987], ["Si", 0.4987, 0.9988, 0.9982], ["Si", 0.6639, 0.3357, 0.9994], ["Si", 0.8344, 0.6663, 0.0101], ["Si", 0.8315, 0.1654, 0.9996], ["C", 0.1666, 0.6622, 0.0129], ["C", 0.3304, 0.9975, 0.0114], ["C", 0.1668, 0.1671, 0.0127], ["C", 0.3327, 0.4988, 0.0125], ["C", 0.5039, 0.8333, 0.0113], ["C", 0.4989, 0.3333, 0.0132], ["C", 0.6655, 0.6641, 0.0136], ["C", 0.8361, 0.0001, 0.0125], ["C", 0.6645, 0.167, 0.012], ["C", 0.8322, 0.4983, 0.0141], ["C", 0.0021, 0.8333, 0.0134], ["C", 0.998, 0.3321, 0.0127], ["Si", 0.1674, 0.6656, 0.0514], ["Si", 0.3331, 0.9994, 0.0508], ["Si", 0.1665, 0.1673, 0.0512], ["Si", 0.3326, 0.499, 0.0512], ["Si", 0.5011, 0.834, 0.0507], ["Si", 0.499, 0.3325, 0.0515], ["Si", 0.6651, 0.666, 0.0527], ["Si", 0.8338, 0.0007, 0.0512], ["Si", 0.6654, 0.1662, 0.0509], ["Si", 0.8329, 0.4985, 0.053], ["Si", 0.0015, 0.8345, 0.0527], ["Si", 0.0002, 0.3331, 0.0513], ["C", 0.1667, 0.5, 0.0645], ["C", 0.3333, 0.8333, 0.0645], ["C", 0.1667, 1.0, 0.0645], ["C", 0.3333, 0.3333, 0.0645], ["C", 0.5, 0.6667, 0.0645], ["C", 0.5, 0.1667, 0.0645], ["C", 0.6667, 0.5, 0.0645], ["C", 0.8333, 0.8333, 0.0645], ["C", 0.6667, 1.0, 0.0645], ["C", 0.8333, 0.3333, 0.0645], ["C", 0.0, 0.6667, 0.0645], ["C", 0.0, 0.1667, 0.0645], ["Si", 0.1667, 0.5, 0.1034], ["Si", 0.3333, 0.8333, 0.1034], ["Si", 0.1667, 1.0, 0.1034], ["Si", 0.3333, 0.3333, 0.1034], ["Si", 0.5, 0.6667, 0.1034], ["Si", 0.5, 0.1667, 0.1034], ["Si", 0.6667, 0.5, 0.1034], ["Si", 0.8333, 0.8333, 0.1034], ["Si", 0.6667, 1.0, 0.1034], ["Si", 0.8333, 0.3333, 0.1034], ["Si", 0.0, 0.6667, 0.1034], ["Si", 0.0, 0.1667, 0.1034], ["C", 0.1667, 0.6667, 0.1163], ["C", 0.3333, 0.0, 0.1163], ["C", 0.1667, 0.1667, 0.1163], ["C", 0.3333, 0.5, 0.1163], ["C", 0.5, 0.8333, 0.1163], ["C", 0.5, 0.3333, 0.1163], ["C", 0.6667, 0.6667, 0.1163], ["C", 0.8333, 0.0, 0.1163], ["C", 0.6667, 0.1667, 0.1163], ["C", 0.8333, 0.5, 0.1163], ["C", 0.0, 0.8333, 0.1163], ["C", 0.0, 0.3333, 0.1163], ["Si", 0.1667, 0.6667, 0.155], ["Si", 0.3333, 0.0, 0.155], ["Si", 0.1667, 0.1667, 0.155], ["Si", 0.3333, 0.5, 0.155], ["Si", 0.5, 0.8333, 0.155], ["Si", 0.5, 0.3333, 0.155], ["Si", 0.6667, 0.6667, 0.155], ["Si", 0.8333, 0.0, 0.155], ["Si", 0.6667, 0.1667, 0.155], ["Si", 0.8333, 0.5, 0.155], ["Si", 0.0, 0.8333, 0.155], ["Si", 0.0, 0.3333, 0.155], ["C", 1.0, 0.5, 0.1678], ["C", 0.1667, 0.8333, 0.1678], ["C", 0.0, 0.0, 0.1678], ["C", 0.1667, 0.3333, 0.1678], ["C", 0.3333, 0.6667, 0.1678], ["C", 0.3333, 0.1667, 0.1678], ["C", 0.5, 0.5, 0.1678], ["C", 0.6667, 0.8333, 0.1678], ["C", 0.5, 1.0, 0.1678], ["C", 0.6667, 0.3333, 0.1678], ["C", 0.8333, 0.6667, 0.1678], ["C", 0.8333, 0.1667, 0.1678], ["Si", 1.0, 0.5, 0.2067], ["Si", 0.1667, 0.8333, 0.2067], ["Si", 0.0, 0.0, 0.2067], ["Si", 0.1667, 0.3333, 0.2067], ["Si", 0.3333, 0.6667, 0.2067], ["Si", 0.3333, 0.1667, 0.2067], ["Si", 0.5, 0.5, 0.2067], ["Si", 0.6667, 0.8333, 0.2067], ["Si", 0.5, 1.0, 0.2067], ["Si", 0.6667, 0.3333, 0.2067], ["Si", 0.8333, 0.6667, 0.2067], ["Si", 0.8333, 0.1667, 0.2067], ["C", 0.1667, 0.6667, 0.2197], ["C", 0.3333, 0.0, 0.2197], ["C", 0.1667, 0.1667, 0.2197], ["C", 0.3333, 0.5, 0.2197], ["C", 0.5, 0.8333, 0.2197], ["C", 0.5, 0.3333, 0.2197], ["C", 0.6667, 0.6667, 0.2197], ["C", 0.8333, 0.0, 0.2197], ["C", 0.6667, 0.1667, 0.2197], ["C", 0.8333, 0.5, 0.2197], ["C", 0.0, 0.8333, 0.2197], ["C", 0.0, 0.3333, 0.2197], ["H", 0.1667, 0.6667, 0.2416], ["H", 0.3333, 0.0, 0.2416], ["H", 0.1667, 0.1667, 0.2416], ["H", 0.3333, 0.5, 0.2416], ["H", 0.5, 0.8333, 0.2416], ["H", 0.5, 0.3333, 0.2416], ["H", 0.6667, 0.6667, 0.2416], ["H", 0.8333, 0.0, 0.2416], ["H", 0.6667, 0.1667, 0.2416], ["H", 0.8333, 0.5, 0.2416], ["H", 0.0, 0.8333, 0.2416], ["H", 0.0, 0.3333, 0.2416], ["O", 0.6485, 0.4073, 0.8473], ["O", 0.1496, 0.7543, 0.9017], ["La", 0.8021, 0.246, 0.8091], ["La", 0.0786, 0.9046, 0.7438], ["O", 0.636, 0.5907, 0.7915], ["La", 0.218, 0.197, 0.6911], ["O", 0.5079, 0.5087, 0.9664], ["O", 0.3927, 0.592, 0.9009], ["O", 0.1934, 0.4458, 0.727], ["O", 0.2282, 0.6285, 0.8416], ["O", 0.2461, 0.8553, 0.7687], ["Sr", 0.8324, 0.6524, 0.6946], ["O", 0.6383, 0.4506, 0.7198], ["O", 0.9979, 0.4994, 0.5969], ["Sr", 0.6653, 0.1533, 0.6291], ["O", 0.972, 0.4946, 0.9671], ["O", 0.829, 0.1521, 0.5962], ["O", 0.6559, 0.3264, 0.5974], ["O", 0.7403, 0.6404, 0.6499], ["O", 0.3582, 0.3715, 0.8496], ["Sr", 0.4144, 0.6099, 0.8131], ["La", 0.1422, 0.5799, 0.9357], ["O", 0.3345, 0.6638, 0.9656], ["La", 0.023, 0.427, 0.6907], ["La", 0.1746, 0.4237, 0.8678], ["O", 0.8378, 0.2794, 0.7179], ["O", 0.9435, 0.0009, 0.849], ["O", 0.0008, 0.433, 0.7808], ["La", 0.52, 0.3637, 0.8054], ["O", 0.7517, 0.0175, 0.9099], ["La", 0.3467, 0.3654, 0.9334], ["O", 0.0616, 0.3661, 0.9097], ["O", 0.5143, 0.5366, 0.5957], ["O", 0.8277, 0.1612, 0.9664], ["O", 0.152, 0.8176, 0.5974], ["La", 0.0197, 0.1981, 0.6279], ["Sr", 0.5682, 0.2045, 0.703], ["O", 0.4947, 0.1978, 0.656], ["O", 0.0437, 0.9408, 0.7911], ["Sr", 0.8887, 0.5159, 0.8662], ["Sr", 0.3655, 0.8294, 0.8722], ["O", 0.6206, 0.7755, 0.8452], ["La", 0.4635, 0.1907, 0.8709], ["La", 0.1982, 0.6258, 0.7565], ["O", 0.8294, 0.6677, 0.5953], ["O", 0.5343, 0.3759, 0.9068], ["La", 0.0839, 0.268, 0.7625], ["Sr", 0.5381, 0.8242, 0.936], ["La", 0.0273, 0.8803, 0.88], ["Sr", 0.8106, 0.4379, 0.7495], ["Sr", 0.5655, 0.7597, 0.6189], ["Sr", 0.6687, 0.1957, 0.9359], ["Sr", 0.1621, 0.1387, 0.8244], ["Sr", 0.5684, 0.6112, 0.7441], ["La", 0.1905, 0.5796, 0.6295], ["O", 0.2481, 0.9931, 0.8503], ["Sr", 0.5054, 0.9778, 0.7672], ["O", 0.0164, 0.9915, 0.9663], ["La", 0.82, 0.8165, 0.8123], ["O", 0.4617, 0.0347, 0.9049], ["O", 0.8351, 0.0944, 0.7811], ["O", 0.8901, 0.3075, 0.6516], ["O", 0.1455, 0.7991, 0.9665], ["O", 0.1828, 0.3521, 0.5967], ["O", 0.327, 0.1578, 0.5975], ["O", 0.1716, 0.1038, 0.9099], ["O", 0.5113, 0.9817, 0.5962], ["O", 0.3401, 0.1844, 0.9659], ["La", 0.755, 0.0356, 0.8645], ["O", 0.071, 0.0539, 0.6586], ["O", 0.0331, 0.6322, 0.6588], ["O", 0.6728, 0.3629, 0.9669], ["O", 0.8169, 0.7966, 0.7319], ["O", 0.6973, 0.8168, 0.9662], ["O", 0.5891, 0.0842, 0.844], ["O", 0.3894, 0.7891, 0.6496], ["O", 0.4927, 0.9979, 0.9645], ["O", 0.9275, 0.3033, 0.851], ["Sr", 0.3169, 0.8376, 0.6946], ["O", 0.8106, 0.6735, 0.898], ["La", 0.8201, 0.5031, 0.6281], ["Sr", 0.1578, 0.8043, 0.8156], ["O", 0.2747, 0.0326, 0.7098], ["O", 0.3462, 0.6748, 0.5944], ["O", 0.0571, 0.1119, 0.7275], ["Sr", 0.7494, 0.6006, 0.9462], ["La", 0.2712, 0.9857, 0.9373], ["La", 0.9706, 0.1266, 0.9353], ["O", 0.2882, 0.3374, 0.7896], ["O", 0.0466, 0.6546, 0.7239], ["O", 0.9351, 0.7222, 0.8394], ["O", 0.1991, 0.3793, 0.6594], ["La", 0.5862, 0.5746, 0.8751], ["O", 0.9844, 0.0025, 0.5964], ["Sr", 0.9801, 0.8407, 0.6292], ["O", 0.5394, 0.9665, 0.7195], ["Sr", 0.431, 0.3527, 0.6277], ["Sr", 0.7878, 0.0158, 0.7264], ["Sr", 0.3347, 0.9758, 0.6263], ["O", 0.4389, 0.7213, 0.7705], ["O", 0.6268, 0.2562, 0.7816], ["O", 0.1599, 0.3322, 0.9655]]}, "definitions": "The barrier for holes is the channel's valence edge less the insulator's, and that for electrons is the insulator's conduction edge less the channel's. By our own rule, the glass's valence edge passes over one filled level for every 20 anions, which in oxides usually puts it 0.2 to 0.7 eV under the highest, and with nitrogen can put it further. Its conduction edge passes over up to as many empty levels that are spread over fewer than ten atoms.", "run_times": ["r²SCAN and HSE06 on the channel's crystal (8 atoms): 8 s on 16 vCPUs (Intel Xeon).", "melt, quench and vibrations of the glass with PET-MAD, 6 runs (99 atoms): 923 to 1,396 s each on 4 vCPUs (AMD EPYC, Intel Xeon).", "r²SCAN relaxation of the glass in the DFT code, 6 runs (99 atoms): 155 to 805 s each on 16 vCPUs (AMD EPYC, Intel Xeon).", "levels of the glass in the DFT code, once with HSE06 and twice with dielectric-dependent PBE0, 6 runs (99 atoms): 366 to 593 s each on 16 vCPUs (AMD EPYC).", "melt and quench of the insulator on the channel with PET-MAD, 10 runs (270 atoms): 919 to 2,736 s each on 16 vCPUs (AMD EPYC, Intel Xeon).", "r²SCAN relaxation of the stack in the DFT code, 10 runs (366 atoms): 304 to 736 s each on 16 vCPUs (AMD EPYC, Intel Xeon)."]}